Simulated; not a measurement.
{"material": "amorphous SiO₂/largely crystalline HfO₂ with an oxide layer of 75% Zr and 25% Na", "family": "dipole layers between amorphous silica and largely crystalline hafnia", "design": {"dopant": "Zr", "codopant": "Na", "share": 25}, "added_cations_1e14_per_cm2": {"Na": 1.81, "Zr": 5.44}, "method": "Learned potentials made this structure. NEP89 quenched the two films, and PET-MAD relaxed them, and then, with every mass set to 25 u, melted the middle of the stack at 5000 K, held it at 3200 K for 4.5 ps, cooled it to 1400 K in 9 ps and then to 100 K, and relaxed it. r²SCAN at 500 eV (PAW, Γ point, dipole correction) then relaxed it for up to 12 steps, towards 0.12 eV/Å. Atoms tagged 0 stayed where the potentials put them, and those tagged 2 moved as one body. The undoped stacks' and crystalline oxides' values were calculated beforehand in the DFT code, with the same PAW files. A threshold shift is the vacuum step of a blank, which is the same stack with a layer of HfO₂, less this stack's.", "check_against_measurements": "This method missed its check: for six elements, differences between mean shifts were 0.32 V off, where 0.25 was allowed and predicting no change gives 0.44. That supports a large change's direction, and not its size. The other quantities are unchecked. No measured shift was compared for Na. No measured shift was compared for Zr.", "limits": "There is no silicon channel, gate metal or fixed charge, and the layer was put at the interface by hand. The potentials have no explicit long-range electrostatics. PET-MAD's energies favour large dipoles more than r²SCAN's do, so it probably exaggerates differences between layers. The slab's free faces can set its gap. The melt's height is fixed by an assumed volume for each oxide, which the added thickness mostly repeats.", "note": "This is one small glass. Its step scatters from glass to glass by 0.6 to 1.2 V, depending on the layer, so only the mean of many is a prediction. A state's shares are as the DFT code divides it among the atoms, and another division would give other shares.", "zero_of_the_shifts": "The blank only adds HfO₂ to HfO₂, which should shift nothing, yet its vacuum step lies 0.26 ± 0.05 V from that of the stack with no layer, for an unknown cause. So the zero of these shifts is unsure by about that much, and those from the blank were mostly more negative than the measured ones.", "threshold_shift_of_all_cells_V": {"mean": -0.462, "standard_error": 0.076, "cells": 128, "mean_from_the_stack_with_no_layer": -0.198}, "r2SCAN": {"vacuum_step_hafnia_less_silica_eV": -1.851, "slab_gap_eV": 3.582, "highest_filled_state_shares": {"Si": 0.01, "O": 0.95, "Hf": 0.01, "Zr": 0.03, "Na": 0.0}, "lowest_empty_state_shares": {"Si": 0.0, "O": 0.46, "Hf": 0.54, "Zr": 0.0, "Na": 0.0}, "threshold_shift_V": 0.324, "largest_force_left_eV_per_angstrom": 0.078, "dopants": {"Na": {"effective_coordination_number": 3.75, "oxygen_bond_angstrom": 2.449, "share_of_its_oxygens_on_Si": 0.56, "share_of_its_oxygens_on_Hf": 0.44}, "Zr": {"effective_coordination_number": 4.73, "oxygen_bond_angstrom": 2.048, "share_of_its_oxygens_on_Si": 0.26, "share_of_its_oxygens_on_Hf": 0.57}}, "Si_O_Si_bridges": 43, "oxygens_on_one_Si": 10, "O_O_bonds": 0}, "structure_from_the_learned_potentials": {"cell_angstrom": [10.5, 10.5, 29.0], "elements": "Si Si O O Si O Si O Si Si O O O O O O Si O O Si O O Si O O O O O Si O O O O Si O O Si Si O O Si O Si Si O O Si Si O O O O O O Si O O O O O O O Si O O Si O Si Si O O Si O O O Hf Hf O Hf Hf O Hf Hf O O O O O O Hf O O O O O O O O O Hf Hf O O O Hf Hf O O O Hf O O O O Hf O Hf O O Hf Hf O Hf Hf Hf Hf O O O O O Hf O Hf O O O O O Hf O O O Hf O Zr O Zr O O O O O O O Zr O O Zr O Na Zr O Zr Na", "tags": "101011110001111000100001101100000001100111100011101010011100011000010001112212221112122122111221222121121112122221211122121121211122221121211122111111111111111111111", "positions_angstrom": [[2.26, 6.138, 12.582], [3.743, 7.962, 6.166], [9.515, 7.797, 13.195], [6.683, 7.696, 8.061], [10.297, 5.137, 10.84], [1.338, 7.949, 9.471], [5.996, 9.514, 12.041], [2.693, 5.594, 9.169], [7.82, 4.75, 7.219], [2.595, 2.684, 7.496], [5.491, 1.182, 6.333], [2.044, 0.573, 12.859], [2.622, 4.954, 13.606], [5.172, 8.178, 12.444], [5.717, 9.894, 10.483], [7.615, 5.301, 8.738], [2.109, 6.927, 8.476], [10.08, 1.79, 8.332], [6.047, 6.757, 10.449], [6.416, 6.373, 8.946], [4.412, 10.348, 8.295], [3.906, 3.559, 7.815], [4.159, 0.345, 6.758], [7.535, 9.129, 12.103], [5.918, 5.521, 12.668], [9.396, 4.462, 7.056], [4.369, 3.015, 12.928], [4.33, 1.48, 10.602], [6.806, 7.455, 6.45], [1.114, 6.364, 7.344], [6.284, 1.548, 8.829], [2.072, 2.208, 8.932], [2.573, 7.153, 5.314], [4.028, 4.717, 8.936], [5.128, 5.672, 8.283], [0.041, 3.761, 10.001], [10.179, 7.851, 9.519], [6.64, 1.864, 7.264], [7.368, 5.939, 6.194], [2.301, 2.872, 11.52], [1.247, 1.755, 12.061], [3.587, 6.45, 11.672], [9.125, 9.024, 12.234], [9.496, 8.738, 6.522], [3.752, 9.564, 5.866], [1.523, 3.654, 6.822], [3.904, 2.846, 11.352], [0.539, 2.304, 9.502], [4.419, 4.057, 10.381], [0.493, 5.216, 5.126], [9.136, 5.064, 11.947], [6.892, 3.44, 6.987], [0.269, 2.419, 13.134], [9.544, 8.254, 8.083], [1.056, 6.641, 5.752], [9.874, 6.298, 9.785], [9.736, 8.803, 10.724], [0.499, 1.234, 10.718], [3.296, 7.754, 7.731], [2.926, 1.389, 6.605], [8.011, 1.134, 6.866], [9.627, 10.442, 12.806], [3.534, 3.753, 14.167], [10.473, 7.84, 5.569], [5.292, 7.533, 5.834], [9.605, 1.288, 6.838], [10.063, 10.273, 6.456], [5.188, 0.585, 9.549], [0.107, 3.94, 6.118], [7.954, 8.522, 5.979], [10.096, 2.412, 5.73], [5.189, 6.676, 11.839], [3.304, 3.43, 17.771], [0.004, 7.596, 18.584], [2.035, 3.99, 22.057], [8.754, 0.489, 23.438], [5.73, 0.234, 15.044], [4.753, 7.495, 21.863], [3.508, 0.492, 23.448], [6.169, 2.241, 22.338], [6.031, 9.346, 20.196], [1.782, 7.315, 19.388], [3.888, 10.283, 19.939], [10.005, 3.994, 21.852], [8.748, 2.672, 19.425], [10.004, 0.492, 21.856], [4.804, 2.245, 23.814], [5.522, 1.984, 16.118], [4.754, 0.495, 21.86], [0.921, 5.742, 22.338], [5.102, 0.576, 18.607], [0.766, 9.537, 15.309], [0.829, 2.313, 20.251], [10.003, 7.493, 21.853], [2.034, 7.494, 22.058], [2.601, 6.175, 18.054], [10.052, 2.244, 23.812], [7.612, 9.242, 23.862], [7.611, 5.737, 23.867], [0.231, 7.705, 14.773], [6.169, 9.242, 22.34], [6.0, 5.685, 20.215], [7.129, 5.805, 15.41], [2.361, 2.242, 23.874], [10.279, 3.991, 19.614], [0.319, 0.432, 19.603], [2.534, 0.727, 18.906], [2.362, 9.242, 23.873], [7.719, 0.478, 14.853], [3.506, 7.492, 23.45], [7.283, 0.491, 22.047], [4.754, 3.999, 21.863], [2.034, 0.492, 22.06], [6.615, 4.087, 17.839], [0.921, 2.241, 22.342], [7.761, 3.345, 14.617], [7.015, 7.466, 16.43], [8.76, 5.436, 19.776], [10.053, 9.238, 23.813], [8.758, 7.488, 23.439], [7.198, 4.011, 19.647], [7.61, 2.239, 23.861], [7.191, 0.471, 19.415], [9.018, 7.643, 19.766], [0.92, 9.241, 22.341], [5.524, 7.402, 19.29], [7.284, 3.992, 22.048], [0.52, 4.095, 17.82], [1.082, 5.647, 20.275], [3.641, 8.365, 19.438], [7.28, 7.49, 22.054], [3.506, 3.991, 23.449], [10.052, 5.739, 23.81], [8.757, 3.989, 23.437], [5.34, 6.929, 17.472], [8.881, 9.745, 19.856], [4.803, 5.742, 23.824], [0.88, 6.098, 15.698], [2.36, 5.742, 23.869], [6.35, 3.998, 15.926], [1.224, 9.254, 20.272], [2.504, 2.867, 15.103], [4.805, 9.244, 23.819], [6.166, 5.739, 22.346], [5.985, 8.93, 15.654], [3.823, 1.638, 17.306], [7.791, 2.623, 12.168], [1.979, 4.803, 16.766], [6.327, 2.227, 20.244], [10.131, 1.393, 15.336], [3.362, 0.413, 15.746], [10.492, 0.342, 17.759], [1.151, 5.604, 11.552], [4.55, 4.437, 15.213], [1.754, 7.466, 13.335], [1.544, 0.864, 14.805], [5.516, 0.142, 13.086], [8.934, 8.298, 15.996], [8.869, 1.646, 13.597], [7.465, 7.685, 18.547], [2.31, 9.063, 11.724], [9.199, 10.333, 16.321], [7.674, 0.309, 17.581], [7.567, 4.41, 12.88], [3.282, 4.064, 19.957]]}, "structure_after_r2SCAN": {"cell_angstrom": [10.5, 10.5, 29.0], "elements": "Si Si O O Si O Si O Si Si O O O O O O Si O O Si O O Si O O O O O Si O O O O Si O O Si Si O O Si O Si Si O O Si Si O O O O O O Si O O O O O O O Si O O Si O Si Si O O Si O O O Hf Hf O Hf Hf O Hf Hf O O O O O O Hf O O O O O O O O O Hf Hf O O O Hf Hf O O O Hf O O O O Hf O Hf O O Hf Hf O Hf Hf Hf Hf O O O O O Hf O Hf O O O O O Hf O O O Hf O Zr O Zr O O O O O O O Zr O O Zr O Na Zr O Zr Na", "tags": "101011110001111000100001101100000001100111100011101010011100011000010001112212221112122122111221222121121112122221211122121121211122221121211122111111111111111111111", "positions_angstrom": [[2.413, 6.024, 12.557], [3.743, 7.962, 6.166], [9.764, 7.832, 13.187], [6.683, 7.696, 8.061], [10.329, 5.099, 10.917], [1.343, 7.948, 9.47], [6.116, 9.441, 12.038], [2.689, 5.588, 9.167], [7.82, 4.75, 7.219], [2.595, 2.684, 7.496], [5.491, 1.182, 6.333], [2.036, 0.544, 12.901], [2.93, 4.924, 13.617], [5.082, 8.219, 12.347], [5.904, 9.929, 10.497], [7.615, 5.301, 8.738], [2.109, 6.927, 8.476], [10.08, 1.79, 8.332], [6.101, 6.767, 10.451], [6.416, 6.373, 8.946], [4.412, 10.348, 8.295], [3.906, 3.559, 7.815], [4.159, 0.345, 6.758], [7.563, 8.78, 12.18], [6.007, 5.597, 12.725], [9.396, 4.462, 7.056], [4.559, 2.926, 12.834], [4.322, 1.381, 10.586], [6.806, 7.455, 6.45], [1.114, 6.364, 7.344], [6.284, 1.548, 8.829], [2.072, 2.208, 8.932], [2.573, 7.153, 5.314], [4.028, 4.717, 8.936], [5.128, 5.672, 8.283], [0.03, 3.717, 10.068], [10.187, 7.82, 9.512], [6.64, 1.864, 7.264], [7.368, 5.939, 6.194], [2.383, 2.826, 11.581], [1.271, 1.748, 12.085], [3.674, 6.348, 11.576], [9.169, 8.968, 12.216], [9.496, 8.738, 6.522], [3.752, 9.564, 5.866], [1.523, 3.654, 6.822], [3.968, 2.779, 11.306], [0.543, 2.279, 9.518], [4.446, 3.999, 10.341], [0.493, 5.216, 5.126], [9.176, 5.102, 12.048], [6.892, 3.44, 6.987], [0.229, 2.508, 13.02], [9.544, 8.254, 8.083], [1.056, 6.641, 5.752], [9.944, 6.262, 9.842], [9.7, 8.783, 10.684], [0.582, 1.195, 10.72], [3.296, 7.754, 7.731], [2.926, 1.389, 6.605], [8.011, 1.134, 6.866], [9.501, 10.466, 12.678], [3.77, 3.631, 14.085], [10.473, 7.84, 5.569], [5.292, 7.533, 5.834], [9.605, 1.288, 6.838], [10.063, 10.273, 6.456], [5.237, 0.542, 9.542], [0.107, 3.94, 6.118], [7.954, 8.522, 5.979], [10.096, 2.412, 5.73], [5.245, 6.674, 11.824], [3.685, 3.088, 17.755], [0.536, 7.243, 18.592], [2.722, 3.572, 22.05], [9.441, 0.07, 23.432], [6.133, 0.01, 15.121], [5.44, 7.076, 21.857], [4.195, 0.073, 23.442], [6.856, 1.822, 22.332], [6.628, 8.885, 20.215], [2.359, 6.909, 19.257], [4.355, 9.807, 20.024], [10.692, 3.575, 21.846], [9.425, 2.33, 19.393], [10.691, 0.074, 21.85], [5.491, 1.826, 23.808], [5.902, 1.725, 16.241], [5.44, 0.076, 21.854], [1.608, 5.323, 22.332], [5.566, 0.197, 18.771], [1.038, 9.343, 15.286], [1.462, 1.907, 20.24], [10.69, 7.074, 21.847], [2.721, 7.075, 22.052], [3.008, 5.937, 17.744], [10.739, 1.825, 23.806], [8.299, 8.824, 23.856], [8.298, 5.318, 23.861], [0.471, 7.522, 14.736], [6.856, 8.823, 22.334], [6.665, 5.285, 20.233], [7.396, 5.57, 15.238], [3.048, 1.823, 23.867], [10.952, 3.605, 19.58], [0.878, 0.031, 19.591], [3.034, 0.277, 18.96], [3.049, 8.823, 23.866], [8.057, 0.276, 14.946], [4.193, 7.073, 23.444], [7.97, 0.072, 22.04], [5.441, 3.58, 21.856], [2.72, 0.073, 22.054], [7.172, 3.766, 17.903], [1.608, 1.822, 22.335], [7.962, 3.16, 14.817], [7.392, 7.193, 16.374], [9.43, 5.056, 19.818], [10.74, 8.819, 23.806], [9.444, 7.069, 23.433], [7.883, 3.611, 19.659], [8.297, 1.82, 23.855], [7.705, 0.024, 19.462], [9.558, 7.245, 19.759], [1.607, 8.822, 22.335], [6.135, 6.973, 19.317], [7.971, 3.573, 22.042], [0.952, 3.78, 17.714], [1.84, 5.226, 20.226], [4.238, 7.898, 19.427], [7.967, 7.071, 22.048], [4.193, 3.572, 23.443], [10.739, 5.32, 23.803], [9.444, 3.57, 23.431], [5.885, 6.424, 17.509], [9.452, 9.35, 19.879], [5.49, 5.324, 23.818], [1.068, 5.826, 15.596], [3.047, 5.323, 23.863], [6.569, 3.753, 16.067], [1.879, 8.858, 20.255], [2.652, 2.771, 14.939], [5.492, 8.825, 23.812], [6.853, 5.32, 22.339], [6.292, 8.677, 15.733], [4.244, 1.296, 17.477], [7.794, 2.737, 12.385], [2.27, 4.54, 16.53], [7.008, 1.83, 20.251], [10.466, 1.228, 15.324], [3.642, 0.284, 15.846], [10.953, 0.05, 17.754], [1.217, 5.475, 11.645], [4.786, 4.161, 15.22], [1.977, 7.366, 13.327], [1.857, 0.704, 14.893], [5.81, 0.051, 13.174], [9.262, 8.061, 15.975], [8.986, 1.668, 13.627], [8.02, 7.308, 18.502], [2.558, 9.012, 11.789], [9.612, 10.12, 16.298], [8.104, -0.089, 17.624], [7.667, 4.53, 13.15], [3.961, 3.766, 19.933]]}, "run_times": ["melt and quench of 2 cells with the learned potential PET-MAD, 64 runs (165 atoms): 2,110 to 6,546 s each on 4 vCPUs (AMD EPYC, Intel Xeon).", "r²SCAN relaxation, 128 runs (165 atoms): 109 to 1,124 s each on 16 vCPUs (AMD EPYC, Intel Xeon).", "HSE06 single point, 4 runs (165 atoms): 453 to 757 s each on 16 vCPUs (AMD EPYC)."]}